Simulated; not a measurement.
{"formula": "Cs2PdPo2", "space_group": "Immm", "property": "effective masses", "method": {"name": "r²SCAN+rVV10 without spin–orbit coupling or phonons, as the bare bands' conductivity masses, averaged over each edge's carriers at 300 K", "program": "The DFT code and BoltzTraP2 26.3.1", "known_error": "Without spin–orbit coupling, masses in compounds of Tl, Pb, Bi, Po or At can be far off, and in our tests on two lead chalcogenides were about four times the measured ones or more."}, "notes": ["A carrier's mass is the harmonic mean over directions.", "The distance to the next band is the least at one k-point, among the states within 0.1 eV of the edge.", "Spin–orbit coupling on its heavy atoms can change the masses markedly.", "Coordinates of k are in the reciprocal axes of the conventional cell.", "The remaining notes are on the crystal's structure and ground state.", "Nearly all the compounds of Po from which the hull is built are copies of like elements' compounds, so a missing competing phase is likelier than usual.", "Without spin–orbit coupling, the gap in r²SCAN+rVV10 of a compound of Pb, Bi or Po can be far wider than the real one, as it is in PbTe and Bi₂Te₃.", "With spin–orbit coupling a gap in r²SCAN+rVV10 is usually too narrow, so it needn't be nearer the real one than the gap without."], "structure": {"cell": {"a": 4.159, "b": 8.468, "c": 11.422}, "sites": [["Cs", "4i", 0, 0, 0.2987], ["Pd", "2b", 0, 0.5, 0.5], ["Po", "4g", 0, 0.2129, 0]], "relaxed_in": "r²SCAN+rVV10", "starting_structure": "a guess, made by putting other elements into another crystal's structure, with its cell estimated from like compounds, by learned potentials and a fit to DFT's volumes"}, "values": {"electron_mass_mₑ": 0.57, "electron_masses_by_direction_mₑ": {"along a": 0.4, "along b": 0.4, "along c": 3.5}, "electron_density_of_states_mass_mₑ": 1.8, "effective_density_of_conduction_states_at_300_K_per_cm3": 6.1e+19, "conduction_bottom_at": "near k = (0.27, 0.5, 0)", "distance_to_the_next_conduction_band_eV": 2.12, "hole_mass_mₑ": 0.57, "hole_masses_by_direction_mₑ": {"along b": 0.23, "along a": 1.5, "along c": 4.1}, "hole_density_of_states_mass_mₑ": 1.7, "effective_density_of_valence_states_at_300_K_per_cm3": 5.5e+19, "valence_top_at": "Γ", "distance_to_the_next_valence_band_eV": 0.09}, "ground_state": {"method": "r²SCAN+rVV10", "program": "dft", "energy_above_hull_meV_per_atom": 0, "magnetic_order": "none"}, "run_times": {"this_property": ["r²SCAN+rVV10 single point with band energies, 2 runs (5 atoms, 135 k-points): 19 s (bands at 2 k-points) and 23 s (bands at 54 k-points) on 4 vCPUs (Intel Xeon).", "r²SCAN+rVV10 single point with band energies, 5 runs (5 atoms, 135 k-points): from 8 s (bands at 283 k-points) to 19 s (bands at 320 k-points) on 16 vCPUs, summing to 67 s.", "BoltzTraP2, band interpolation and Boltzmann transport (5 atoms, 4 bands, 797 irreducible k-points): 30 s on 4 vCPUs (Intel Xeon).", "Together these used 23 vCPU-minutes."]}}